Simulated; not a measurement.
{"formula": "Na3LiU3Se8", "space_group": "R-3m", "property": "refractive index and optical absorption", "method": {"name": "r²SCAN+rVV10 by independent particles, moved to HSE06's gap, without excitons, local fields, phonons or spin–orbit coupling", "program": "dft", "known_error": "We have no test on magnets, and in our tests on 54 other crystals with direct gaps over 1.2 eV, it missed the refractive index measured below the gap by 3% on average."}, "notes": ["Spin–orbit coupling, which is left out, splits a partly filled f shell, and may change the gap and this spectrum markedly.", "The onsets share the error of HSE06's gap. We have no test on such magnets, and in our tests on four magnetic dioxides of actinides HSE06 missed the measured gap by 0.3 eV on average.", "The remaining notes are on the crystal's structure and ground state.", "A partly filled 5f shell has several states in r²SCAN, and a calculation can end in one that is up to 0.1 eV per atom above the lowest, with another gap and another ranking of the magnetic orders.", "The ground state's moments on uranium are the spins alone, without the orbital moments that spin–orbit coupling brings. The real moments on uranium, and their order, may be quite different, or they may vanish.", "r²SCAN puts the filled 5f levels of uranium too high and the empty ones too low, so the real gap may be much wider than r²SCAN's.", "r²SCAN+rVV10 can choose the wrong magnetic order, or give one to a crystal that really has none."], "caution": "Some of these results are doubtful; see the notes after them.", "values": {"refractive_index_at_long_wavelengths": 2.5, "electronic_permittivity": 6.26, "refractive_index_at_589_nm": 3.16, "refractive_index_at_589_nm_by_polarisation": {"across c": 3.51, "along c": 2.3}, "birefringence_at_long_wavelengths": 0.447, "birefringence_at_589_nm": 1.213, "abbe_number": null, "onset_of_direct_absorption_at_1_per_μm_eV": 2.21, "onset_above_band_gap_eV": 0.02, "onset_of_direct_absorption_at_10_per_μm_eV": 2.24, "direct_absorption_at_589_nm_per_μm": 0, "efficiency_of_an_ideal_solar_cell_0.5_μm_thick_by_direct_absorption_percent": 18.2}, "structure": {"cell": {"a": 8.238, "c": 20.328}, "sites": [["Na", "9d", 0.5, 0, 0.5], ["Li", "3a", 0, 0, 0], ["U", "9e", 0.5, 0, 0], ["Se", "6c", 0, 0, 0.2529], ["Se", "18h", 0.1626, 0.8374, 0.5912]], "relaxed_in": "r²SCAN+rVV10", "starting_structure": "a calculated one from the Alexandria database"}, "ground_state": {"method": "r²SCAN+rVV10", "program": "dft", "energy_above_hull_meV_per_atom": 36, "magnetic_order": "antiferromagnetic", "kind_of_order_is_decided_in_this_method": false}, "notes_on_the_results": {"notes": ["Every transition is moved up by 1.58 eV, which makes the least direct gap 2.21 eV, as in HSE06. That is also its band gap, to within 0.02 eV.", "The transition across r²SCAN+rVV10's least direct gap is forbidden or nearly so: its Kane energy 2|p|²/m is under 0.01 eV. The first transition at that point whose mean Kane energy is 1 eV or more lies 2.54 eV higher. But absorption is strong just above that gap, so the transition across the least direct gap doesn't describe the edge.", "Some polarisation reaches 1 per μm at 2.21 eV, and at 2.73 eV all of them do, a spread of 0.52 eV. By axis, it is first reached at 2.21 eV across c and 2.73 eV along c.", "Up to 9 eV, the mean ε₂, smoothed by 0.1 eV, has peaks of 7.6 at 2.4 eV, 2.2 at 3.3 eV and 7.4 at 5.2 eV.", "The mean index doesn't rise from 656 nm to 486, where it is 2.86 and 1.85, so it has no Abbe number.", "Sunlight (AM1.5G) offers 10.7 mA/cm² above the band gap of 2.20 eV, of which a film 500 nm thick on a mirror, with no reflection at its front, absorbs 10.4. With only the radiative loss of a perfect absorber with that gap, a film's efficiency would be 18.2%. That is as uncertain as the absorption near the edge.", "The shift exceeds the gap that it corrects, so the strength of the absorption near the edge is uncertain. Where that absorption is strong, the index is uncertain too, even at long wavelengths. In a magnet one shift for all transitions is crude, and those within an ion's own shell, which colour many such crystals, are missing. With uranium, spin–orbit coupling could lower the edge by anything from almost nothing to about 1.2 eV, and no value from this spectrum is corrected for that. If p, d or f levels of uranium form a band edge, spin–orbit coupling mixes them, which can brighten a weak or forbidden transition, though not one that parity forbids, and can shrink the spread between polarisations. r²SCAN+rVV10 misplaces the f levels of uranium, so the transitions from or to them are unreliable.", "The remaining notes are on the crystal's structure and ground state.", "The magnetic order is undecided, since the lowest states are too close to rank with confidence.", "The ground state's band edges weren't searched for again with spin–orbit coupling, so its gap with that may be too wide."]}, "run_times": {"this_property": ["HSE06 single point with band energies, 2 runs (30 atoms, 4 k-points, bands at 4 k-points, spin-polarised): 4.7 to 6.0 min each on 32 vCPUs (AMD EPYC).", "PBEsol+U single point, 2 runs (30 atoms, 4 k-points, spin-polarised): 10 to 98 s each on 4 vCPUs (AMD EPYC).", "PBEsol+U search for the lowest filling of the orbitals (30 atoms, 4 k-points, spin-polarised, light settings): 2.3 min on 4 vCPUs (AMD EPYC).", "r²SCAN+rVV10 single point with independent-particle optics, 2 runs (30 atoms, 50 k-points, spin-polarised): 66 s (1 k-point for the optics, 118 empty bands) and 28 min (215 empty bands, k·p interpolation between the k-points) on 16 vCPUs (AMD EPYC).", "Together these used 14 vCPU-hours."]}}